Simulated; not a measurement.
{"formula": "SrPdGe3", "space_group": "I4mm", "property": "surface energy and work function", "of": {"face": "(1 0 0)", "termination": "SrPdGe3, with SrPdGe3 at 2.24 Å beneath it as cut"}, "method": {"name": "r²SCAN on a slab", "program": "dft", "known_error": "In our r²SCAN tests, work functions were 0.2 eV too low on average and up to 0.7 (37 faces of 16 crystals), and five elements' mean surface energies within 21% of measurement; compounds' are untested."}, "notes": ["The surface stress is rough: in our test on one face of a metal, it went from 0.8 to 1.9 N/m with the mesh and the thickness.", "The cut breaks 17.4 Sr–Ge (3.33 to 3.45 Å), 8.7 Sr–Pd (3.50 Å), 4.3 Ge–Ge (2.69 Å) and 4.3 Pd–Ge (2.52 Å) bonds per nm², for the two new faces together.", "The slab is bare and stoichiometric. A learned potential (PET-OMat) chose its cut and starting positions, from which r²SCAN relaxed it. A reconstruction may have been missed, and no other thickness was tried."], "values": {"surface_energy_J_per_m2": 0.76, "work_function_eV": 3.82, "tensile_surface_stress_averaged_over_directions_N_per_m": 1.4, "outer_atoms_move_out_from_slab_middle_A": {"Sr": -0.08, "Pd": -0.21, "Ge": {"least": -0.1, "greatest": 0.13}}}, "structure": {"cell": {"a": 4.484, "c": 10.277}, "sites": [["Sr", "2a", 0, 0, 0], ["Pd", "2a", 0, 0, 0.3561], ["Ge", "2a", 0, 0, 0.6], ["Ge", "4b", 0, 0.5, 0.2451]], "relaxed_in": "r²SCAN", "starting_structure": "a calculated one from the Materials Project", "slab": {"atoms": 30, "thickness_A": 13.5, "surface_cell": {"a": 4.48, "b": 10.28, "gamma": 90.0}}}, "ground_state": {"method": "r²SCAN", "program": "dft", "energy_above_hull_meV_per_atom": 0, "magnetic_order": "none"}, "run_times": {"this_property": ["The learned potential PET-OMat, first guess at the structure, which DFT may not use (5 atoms): 11 s on 4 vCPUs (AMD EPYC).", "The learned potential PET-OMat, screening and relaxations of candidate slabs, 3 runs (at most 112 atoms): from 23 s (1 face) to 3.9 min (12 faces) on 16 vCPUs, summing to 4.9 min.", "r²SCAN relaxation in a fixed cell, 5 runs (cell with vacuum, 4 steps): from 15 s (15 atoms, 81 k-points) to 1.8 min (40 atoms, 30 k-points) on 16 vCPUs (AMD EPYC), summing to 4.8 min.", "r²SCAN single point, 7 runs: from 31 s (10 atoms, 1,053 k-points) to 3.5 min (40 atoms, 63 k-points, cell with vacuum) on 16 vCPUs (AMD EPYC), summing to 9.2 min.", "r²SCAN single point, 3 runs: from 33 s (5 atoms, 13×13×13 k-mesh) to 90 s (5 atoms, 2,704 k-points) on 4 vCPUs (AMD EPYC), summing to 2.9 min.", "Together these used 5.2 vCPU-hours.", "These runs were for 5 cuts of its faces together."]}}